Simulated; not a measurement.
{"material": "amorphous SiO₂/largely crystalline HfO₂ with an oxide layer of 50% Ca and 50% Sr", "family": "dipole layers between amorphous silica and largely crystalline hafnia", "design": {"dopant": "Sr", "codopant": "Ca", "share": 50}, "added_cations_1e14_per_cm2": {"Ca": 3.63, "Sr": 3.63}, "method": "Learned potentials made this structure. NEP89 quenched the two films, and PET-MAD relaxed them, and then, with every mass set to 25 u, melted the middle of the stack at 5000 K, held it at 3200 K for 4.5 ps, cooled it to 1400 K in 9 ps and then to 100 K, and relaxed it. r²SCAN at 500 eV (PAW, Γ point, dipole correction) then relaxed it for up to 12 steps, towards 0.12 eV/Å. Atoms tagged 0 stayed where the potentials put them, and those tagged 2 moved as one body. The undoped stacks' and crystalline oxides' values were calculated beforehand in the DFT code, with the same PAW files. A threshold shift is the vacuum step of a blank, which is the same stack with a layer of HfO₂, less this stack's.", "check_against_measurements": "This method missed its check: for six elements, differences between mean shifts were 0.32 V off, where 0.25 was allowed and predicting no change gives 0.44. That supports a large change's direction, and not its size. The other quantities are unchecked. No measured shift was compared for Ca. Measured with Sr alone, in other stacks: the most negative of five caps of unknown dose (Kirsch et al., Applied Physics Letters, 2008), whose shifts were 0.25 to 0.6 V in size (Sivasubramani et al., VLSI Symposium 2007).", "limits": "There is no silicon channel, gate metal or fixed charge, and the layer was put at the interface by hand. The potentials have no explicit long-range electrostatics. PET-MAD's energies favour large dipoles more than r²SCAN's do, so it probably exaggerates differences between layers. The slab's free faces can set its gap. The melt's height is fixed by an assumed volume for each oxide, which the added thickness mostly repeats.", "note": "This is one small glass. Its step scatters from glass to glass by 0.6 to 1.2 V, depending on the layer, so only the mean of many is a prediction. A state's shares are as the DFT code divides it among the atoms, and another division would give other shares.", "zero_of_the_shifts": "The blank only adds HfO₂ to HfO₂, which should shift nothing, yet its vacuum step lies 0.26 ± 0.05 V from that of the stack with no layer, for an unknown cause. So the zero of these shifts is unsure by about that much, and those from the blank were mostly more negative than the measured ones.", "threshold_shift_of_all_cells_V": {"mean": -1.178, "standard_error": 0.075, "cells": 127, "mean_from_the_stack_with_no_layer": -0.917}, "r2SCAN": {"vacuum_step_hafnia_less_silica_eV": -0.113, "slab_gap_eV": 3.923, "highest_filled_state_shares": {"O": 0.93, "Si": 0.0, "Hf": 0.03, "Ca": 0.02, "Sr": 0.02}, "lowest_empty_state_shares": {"O": 0.62, "Si": 0.1, "Hf": 0.04, "Ca": 0.13, "Sr": 0.11}, "threshold_shift_V": -1.032, "largest_force_left_eV_per_angstrom": 0.112, "dopants": {"Ca": {"effective_coordination_number": 4.72, "oxygen_bond_angstrom": 2.335, "share_of_its_oxygens_on_Si": 0.47, "share_of_its_oxygens_on_Hf": 0.53}, "Sr": {"effective_coordination_number": 4.91, "oxygen_bond_angstrom": 2.478, "share_of_its_oxygens_on_Si": 0.4, "share_of_its_oxygens_on_Hf": 0.6}}, "Si_O_Si_bridges": 44, "oxygens_on_one_Si": 8, "O_O_bonds": 0}, "structure_from_the_learned_potentials": {"cell_angstrom": [10.5, 10.5, 29.0], "elements": "O O O O O O O O O Si O O Si Si O Si Si Si O O O O O O O Si O O O O O Si O O O O O O O O O O Si Si Si O Si O O O Si O O O Si Si O O Si Si Si O Si O Si Si O O Si O Si Si O Hf O O Hf Hf Hf O O Hf Hf O O O O Hf O O O O Hf Hf Hf Hf Hf O O O O Hf Hf O O O Hf O Hf O O O Hf Hf O O Hf O O Hf O Hf O O O Hf Hf O O O O O O Hf O O O O O O O O O O Ca O O O Ca O Ca Ca O Sr Sr O O O Sr Sr", "tags": "0110111011010100010100100010011100100001110011011111110100010000010011112111221212211112112211111122211222221222112122222212122111112212221211111111111111111111", "positions_angstrom": [[2.528, 2.356, 7.844], [7.44, 9.178, 15.737], [9.722, 10.45, 11.012], [9.384, 2.866, 5.571], [8.134, 2.267, 15.032], [3.71, 2.938, 9.772], [9.413, 7.977, 10.267], [5.701, 1.542, 8.229], [5.317, 1.81, 13.642], [2.421, 8.413, 9.734], [9.777, 0.232, 5.841], [2.623, 7.694, 11.16], [1.121, 2.605, 8.618], [8.701, 2.902, 13.682], [4.651, 5.591, 5.301], [5.046, 5.304, 8.456], [5.757, 1.38, 6.616], [10.028, 9.403, 9.791], [10.267, 6.33, 7.657], [8.028, 4.438, 13.4], [6.161, 8.542, 7.959], [0.676, 4.146, 8.461], [5.685, 5.853, 13.329], [8.3, 8.687, 6.289], [2.06, 7.514, 8.442], [2.782, 2.344, 6.225], [2.562, 4.409, 11.638], [6.246, 7.569, 5.516], [6.214, 5.723, 7.424], [5.803, 8.319, 10.717], [1.16, 9.443, 9.86], [9.196, 6.516, 10.981], [2.756, 3.814, 5.537], [6.211, 10.37, 6.142], [5.654, 1.974, 10.961], [10.495, 1.789, 7.776], [9.468, 9.701, 8.295], [2.093, 6.323, 6.132], [4.251, 1.66, 6.003], [3.831, 9.092, 9.201], [1.284, 2.369, 10.216], [4.609, 10.306, 11.977], [6.706, 8.83, 6.462], [8.045, 3.649, 6.158], [7.622, 8.718, 14.238], [8.542, 1.791, 12.48], [3.29, 5.213, 6.12], [6.276, 8.806, 13.316], [10.26, 3.172, 13.929], [4.764, 6.611, 9.365], [4.716, 1.435, 12.252], [5.769, 4.094, 9.269], [7.204, 10.319, 11.392], [10.314, 6.366, 12.098], [1.117, 7.121, 7.171], [8.566, 0.233, 12.119], [1.428, 1.684, 5.576], [7.371, 4.934, 5.329], [9.78, 4.975, 8.423], [2.637, 2.942, 10.975], [6.162, 5.963, 5.818], [6.855, 2.518, 6.181], [9.676, 9.382, 6.725], [8.59, 4.231, 7.598], [10.389, 1.69, 6.145], [5.195, 8.225, 9.219], [3.717, 4.89, 7.65], [0.492, 8.458, 6.479], [7.257, 5.874, 13.101], [9.234, 5.336, 9.876], [5.249, 2.543, 9.506], [5.948, 9.444, 11.871], [3.574, 9.131, 23.699], [3.61, 4.518, 18.215], [8.808, 3.032, 17.991], [3.485, 5.134, 16.288], [1.825, 2.731, 23.268], [1.826, 7.98, 23.266], [0.13, 4.24, 18.488], [7.077, 6.69, 23.635], [3.596, 0.668, 19.865], [3.574, 5.316, 22.168], [5.325, 7.979, 23.267], [1.372, 0.464, 17.792], [8.906, 5.531, 18.156], [2.177, 3.16, 18.624], [7.129, 5.63, 20.04], [0.079, 0.066, 22.168], [0.114, 8.123, 19.877], [0.905, 6.591, 14.66], [0.073, 3.881, 23.692], [5.324, 9.446, 21.879], [1.701, 1.474, 19.53], [5.492, 1.466, 19.448], [5.375, 7.131, 19.53], [0.017, 9.468, 18.349], [7.117, 4.364, 18.354], [5.365, 5.65, 18.206], [0.076, 6.692, 23.635], [3.577, 1.441, 23.641], [1.826, 4.195, 21.877], [7.193, 9.402, 17.902], [2.088, 6.658, 16.226], [8.828, 9.45, 21.875], [1.828, 1.468, 21.687], [8.829, 6.721, 21.681], [8.825, 2.729, 23.261], [0.076, 9.133, 23.692], [8.763, 1.634, 19.514], [7.072, 3.88, 23.688], [5.322, 1.467, 21.681], [7.076, 1.44, 23.632], [8.849, 6.971, 19.583], [1.856, 7.044, 19.618], [5.325, 6.718, 21.683], [0.349, 4.05, 16.559], [5.324, 2.73, 23.262], [8.825, 4.198, 21.874], [8.831, 1.47, 21.679], [0.075, 5.315, 22.166], [1.828, 6.717, 21.683], [7.076, 0.063, 22.166], [0.035, 0.206, 20.035], [3.575, 3.882, 23.694], [3.478, 7.845, 15.67], [7.074, 5.315, 22.166], [3.575, 0.064, 22.172], [0.1, 5.599, 20.087], [5.777, 0.456, 17.702], [7.151, 8.165, 19.662], [3.568, 8.101, 19.518], [5.628, 8.161, 17.673], [1.828, 9.444, 21.875], [8.827, 7.982, 23.263], [7.122, 0.24, 19.942], [3.575, 6.69, 23.638], [0.076, 1.44, 23.638], [5.323, 4.196, 21.872], [1.451, 8.157, 17.617], [7.076, 9.131, 23.692], [7.052, 2.786, 19.752], [3.52, 5.53, 20.034], [8.947, 0.327, 17.883], [6.887, 4.633, 16.386], [0.97, 4.795, 13.203], [1.765, 5.698, 18.12], [8.792, 9.624, 13.381], [7.696, 6.399, 11.623], [4.189, 6.069, 11.646], [7.926, 7.054, 14.164], [9.988, 2.007, 16.234], [5.377, 6.449, 15.926], [3.134, 1.862, 12.072], [3.591, 9.536, 17.473], [9.114, 5.431, 15.706], [5.037, 3.048, 18.203], [8.958, 8.229, 17.876], [0.016, 2.693, 19.81], [5.928, 2.37, 15.797], [0.924, 8.308, 12.863]]}, "structure_after_r2SCAN": {"cell_angstrom": [10.5, 10.5, 29.0], "elements": "O O O O O O O O O Si O O Si Si O Si Si Si O O O O O O O Si O O O O O Si O O O O O O O O O O Si Si Si O Si O O O Si O O O Si Si O O Si Si Si O Si O Si Si O O Si O Si Si O Hf O O Hf Hf Hf O O Hf Hf O O O O Hf O O O O Hf Hf Hf Hf Hf O O O O Hf Hf O O O Hf O Hf O O O Hf Hf O O Hf O O Hf O Hf O O O Hf Hf O O O O O O Hf O O O O O O O O O O Ca O O O Ca O Ca Ca O Sr Sr O O O Sr Sr", "tags": "0110111011010100010100100010011100100001110011011111110100010000010011112111221212211112112211111122211222221222112122222212122111112212221211111111111111111111", "positions_angstrom": [[2.528, 2.356, 7.844], [7.797, 9.332, 15.597], [9.782, 10.578, 10.856], [9.384, 2.866, 5.571], [8.348, 2.347, 14.883], [3.718, 2.889, 9.755], [9.727, 8.004, 10.35], [5.701, 1.542, 8.229], [5.326, 1.866, 13.642], [2.465, 8.474, 9.674], [9.777, 0.232, 5.841], [2.652, 7.764, 11.097], [1.121, 2.605, 8.618], [8.847, 3.007, 13.522], [4.651, 5.591, 5.301], [5.046, 5.304, 8.456], [5.757, 1.38, 6.616], [10.144, 9.459, 9.745], [10.267, 6.33, 7.657], [8.145, 4.525, 13.269], [6.161, 8.542, 7.959], [0.676, 4.146, 8.461], [5.82, 5.944, 13.227], [8.3, 8.687, 6.289], [2.06, 7.514, 8.442], [2.782, 2.344, 6.225], [2.65, 4.437, 11.612], [6.246, 7.569, 5.516], [6.214, 5.723, 7.424], [5.819, 8.343, 10.725], [1.268, 9.579, 9.736], [9.367, 6.522, 11.003], [2.756, 3.814, 5.537], [6.211, 10.37, 6.142], [5.684, 2.012, 10.966], [10.495, 1.789, 7.776], [9.468, 9.701, 8.295], [2.093, 6.323, 6.132], [4.251, 1.66, 6.003], [3.879, 9.119, 9.141], [1.3, 2.391, 10.216], [4.667, 10.349, 11.961], [6.706, 8.83, 6.462], [8.045, 3.649, 6.158], [7.819, 8.856, 14.106], [8.589, 1.903, 12.318], [3.29, 5.213, 6.12], [6.412, 8.949, 13.29], [10.421, 3.234, 13.694], [4.782, 6.619, 9.365], [4.743, 1.475, 12.252], [5.763, 4.095, 9.263], [7.261, 10.37, 11.28], [10.426, 6.279, 12.161], [1.117, 7.121, 7.171], [8.632, 0.348, 11.962], [1.428, 1.684, 5.576], [7.371, 4.934, 5.329], [9.78, 4.975, 8.423], [2.66, 2.962, 10.967], [6.162, 5.963, 5.818], [6.855, 2.518, 6.181], [9.676, 9.382, 6.725], [8.59, 4.231, 7.598], [10.389, 1.69, 6.145], [5.22, 8.228, 9.228], [3.717, 4.89, 7.65], [0.492, 8.458, 6.479], [7.389, 5.966, 13.01], [9.292, 5.363, 9.882], [5.262, 2.543, 9.508], [6.018, 9.512, 11.834], [4.056, 9.469, 23.459], [4.066, 4.864, 17.983], [9.293, 3.372, 17.757], [3.931, 5.446, 16.05], [2.307, 3.069, 23.028], [2.308, 8.318, 23.026], [0.618, 4.561, 18.202], [7.559, 7.028, 23.395], [4.067, 1.017, 19.62], [4.056, 5.654, 21.928], [5.808, 8.317, 23.027], [1.842, 0.796, 17.562], [9.372, 5.867, 17.901], [2.625, 3.493, 18.327], [7.61, 5.952, 19.798], [0.561, 0.404, 21.928], [0.587, 8.459, 19.648], [1.309, 6.892, 14.483], [0.555, 4.219, 23.452], [5.806, 9.784, 21.639], [2.176, 1.816, 19.282], [5.962, 1.8, 19.223], [5.822, 7.463, 19.312], [0.486, 9.803, 18.122], [7.575, 4.683, 18.141], [5.829, 5.992, 17.968], [0.558, 7.03, 23.395], [4.059, 1.779, 23.401], [2.308, 4.533, 21.637], [7.64, 9.731, 17.75], [2.547, 7.002, 16.008], [9.31, 9.788, 21.635], [2.31, 1.806, 21.447], [9.311, 7.059, 21.441], [9.307, 3.067, 23.021], [0.558, 9.471, 23.453], [9.251, 1.969, 19.281], [7.555, 4.217, 23.448], [5.804, 1.805, 21.441], [7.559, 1.778, 23.392], [9.324, 7.293, 19.35], [2.314, 7.374, 19.394], [5.807, 7.056, 21.443], [0.777, 4.385, 16.217], [5.806, 3.068, 23.022], [9.307, 4.536, 21.634], [9.313, 1.808, 21.439], [0.557, 5.653, 21.926], [2.31, 7.055, 21.443], [7.558, 0.401, 21.926], [0.515, 0.553, 19.794], [4.058, 4.22, 23.454], [3.954, 8.157, 15.463], [7.557, 5.653, 21.926], [4.058, 0.402, 21.932], [0.576, 5.91, 19.824], [6.238, 0.809, 17.478], [7.62, 8.484, 19.466], [4.007, 8.432, 19.279], [6.057, 8.525, 17.517], [2.31, 9.782, 21.635], [9.309, 8.32, 23.023], [7.602, 0.568, 19.696], [4.057, 7.028, 23.398], [0.558, 1.778, 23.398], [5.805, 4.534, 21.632], [1.896, 8.498, 17.35], [7.558, 9.469, 23.452], [7.536, 3.112, 19.509], [3.985, 5.867, 19.792], [9.418, 0.662, 17.644], [7.327, 4.921, 16.17], [1.281, 4.855, 13.374], [2.224, 6.036, 17.871], [8.942, 9.72, 13.182], [7.838, 6.548, 11.558], [4.213, 6.156, 11.673], [8.047, 7.181, 14.048], [10.301, 2.298, 15.999], [5.814, 6.798, 15.754], [3.162, 1.896, 12.076], [4.061, 9.895, 17.213], [9.481, 5.807, 15.52], [5.48, 3.394, 18.021], [9.415, 8.569, 17.669], [0.498, 3.042, 19.554], [6.166, 2.735, 15.62], [0.927, 8.406, 12.699]]}, "run_times": ["melt and quench of 2 cells with the learned potential PET-MAD, 64 runs (160 atoms): 1,929 to 5,325 s each on 4 vCPUs (AMD EPYC, Intel Xeon).", "r²SCAN relaxation, 127 runs (160 atoms): 106 to 887 s each on 16 vCPUs (AMD EPYC, Intel Xeon).", "HSE06 single point, 4 runs (160 atoms): 398 to 723 s each on 16 vCPUs (AMD EPYC, Intel Xeon)."]}